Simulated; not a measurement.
{"formula": "CaYAu4", "space_group": "Amm2", "property": "Bader charges", "method": {"name": "r²SCAN, with Bader's analysis of the density", "program": "our DFT code", "known_error": "In our tests on over 100 crystals, our DFT code's and VASP's mean charges of an element differed by 0.01 e in the median, and by about 0.3 e at most, in perchlorates, where our DFT code's match a calculation with all the electrons."}, "notes": ["Sites are numbered by element in the order of the structure's list, and are given only where an element's atoms differ by 0.05 e or more.", "A Bader charge is not an oxidation state: in a salt it's usually smaller, and in an alloy it also counts how the atoms share the space.", "Our own script averages the atoms' charges, and gives any maximum of the density on a bond between two like atoms of a non-metal or metalloid to those atoms.", "Electrons between the atoms, as in an electride, count as an atom's unless the density has a maximum there.", "The values leave out spin–orbit coupling."], "values": {"mean_charges_e": {"Ca": 1.41, "Y": 1.83, "Au": -0.81}, "charges_of_unlike_sites_e": {"Au1": -0.67, "Au2": -0.93, "Au3": -0.93, "Au4": -0.71}, "mean_basin_volumes_Å3": {"Ca": 12.6, "Y": 14.6, "Au": 25.4}}, "structure": {"cell": {"a": 4.821, "b": 3.803, "c": 14.036}, "sites": [["Ca", "2a", 0, 0, 0], ["Y", "2b", 0.5, 0, 0.2103], ["Au", "2a", 0, 0, 0.3305], ["Au", "2a", 0, 0, 0.6695], ["Au", "2b", 0.5, 0, 0.5419], ["Au", "2b", 0.5, 0, 0.8759]], "relaxed_in": "r²SCAN", "starting_structure": "a calculated one from the Alexandria database"}, "ground_state": {"method": "r²SCAN", "program": "our DFT code", "energy_above_hull_meV_per_atom": 109, "magnetic_order": "none"}, "run_times": {"this_property": ["Our DFT code, r²SCAN single point with Bader charges (6 atoms, 756 k-points): 45 s on 4 vCPUs (Intel Xeon)."]}}